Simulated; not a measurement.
{"formula": "Cs2BaNpSe4", "space_group": "P2/m", "property": "effective masses", "method": {"name": "r²SCAN+rVV10 without spin–orbit coupling or phonons, as the bare bands' conductivity masses, averaged over each edge's carriers at 300 K", "program": "The DFT code and BoltzTraP2 26.3.1", "known_error": "We have no test on magnets or on bands as narrow as its electrons', whose masses depend strongly on the functional, and whose real carriers often hop as small polarons."}, "notes": ["A carrier's mass is the harmonic mean over directions.", "The distance to the next band is the least at one k-point, among the states within 0.1 eV of the edge.", "A density-of-states mass is that of one band with both spins which would hold as many carriers.", "The moments are held in their order, which a real crystal may have lost at 300 K. Another order, even of nearly the same energy, can halve or double a heavy mass.", "In reality an actinide's 5f bands are much changed by spin–orbit coupling and by correlation, which are left out, so the figures for any edge that is made of them are only a rough guide.", "Coordinates of k are in the reciprocal axes of the conventional cell.", "The remaining notes are on the crystal's structure and ground state.", "A partly filled 5f shell has several states in r²SCAN, and a calculation can end in one that is up to 0.1 eV per atom above the lowest, with another gap and another ranking of the magnetic orders.", "The ground state's moments on neptunium are the spins alone, without the orbital moments that spin–orbit coupling brings. The real moments on neptunium, and their order, may be quite different, or they may vanish.", "r²SCAN puts the filled 5f levels of neptunium too high and the empty ones too low, so the real gap may be much wider than r²SCAN's.", "r²SCAN+rVV10 can choose the wrong magnetic order, or give one to a crystal that really has none."], "caution": "Some of these results are doubtful; see the notes after them.", "structure": {"cell": {"a": 7.964, "b": 4.433, "c": 8.62, "beta": 106.87}, "sites": [["Cs", "1a", 0, 0, 0], ["Cs", "1e", 0.5, 0.5, 0], ["Ba", "1f", 0, 0.5, 0.5], ["Np", "1g", 0.5, 0, 0.5], ["Se", "2m", 0.2715, 0, 0.6939], ["Se", "2n", 0.2979, 0.5, 0.3135]], "relaxed_in": "r²SCAN+rVV10", "starting_structure": "a calculated one from the Alexandria database"}, "values": {"electron_mass_mₑ": 7.2, "electron_masses_by_direction_mₑ": {"along b": 4.8, "at 9° from a": 6.5, "at 9° from the normal to the ab plane": 19}, "electron_density_of_states_mass_mₑ": 6.2, "effective_density_of_conduction_states_at_300_K_per_cm3": 3.8e+20, "conduction_bottom_at": "zone-boundary point k = (0, 0.5, 0)", "distance_to_the_next_conduction_band_of_its_spin_eV": 0.0, "distance_to_the_conduction_bottom_of_the_other_spin_eV": 1.06, "hole_mass_mₑ": 1.4, "hole_masses_by_direction_mₑ": {"along a": 0.85, "along b": 1.6, "normal to the ab plane": 2.7}, "hole_density_of_states_mass_mₑ": 0.95, "effective_density_of_valence_states_at_300_K_per_cm3": 2.3e+19, "valence_top_at": "zone-boundary point k = (0.5, 0.5, −0.5)", "distance_to_the_next_valence_band_of_its_spin_eV": 0.18, "distance_to_the_valence_top_of_the_other_spin_eV": 0.34}, "ground_state": {"method": "r²SCAN+rVV10", "program": "dft", "energy_above_hull_meV_per_atom": 16, "magnetic_order": "ferromagnetic", "kind_of_order_is_decided_in_this_method": false}, "notes_on_the_results": {"notes": ["HSE06 puts the conduction bottom at zone-boundary point k = (0, 0.5, 0.5), so the electrons' masses may differ from these.", "HSE06 puts the valence top at Γ, so the holes' masses may differ from these.", "The gap of these bands, 0.72 eV, is well under HSE06's, 1.75, so their edges may be other states than the real ones, or have other shapes.", "The remaining notes are on the crystal's structure and ground state.", "The magnetic order is undecided, since the lowest states are too close to rank with confidence."]}, "run_times": {"this_property": ["r²SCAN+rVV10 single point with band energies, 6 runs (8 atoms, 140 k-points, spin-polarised): from 60 s (bands at 1 k-point) to 91 s (bands at 320 k-points) on 16 vCPUs, summing to 7.5 min.", "BoltzTraP2, band interpolation and Boltzmann transport (8 atoms, 7 bands, 576 irreducible k-points): 7 s on 4 vCPUs (Intel Xeon).", "Together these used 2.0 vCPU-hours."]}}